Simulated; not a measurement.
{"material": "amorphous Ga₃₉Ta₃₃Hf₂₈ oxide", "nominal_atomic_percent": {"Ga": 13.13, "Hf": 9.43, "O": 66.33, "Ta": 11.11}, "how_its_cells_were_made": "The learned potential PET-MAD-S 1.6 cooled 6 melts of about 99 atoms (starting temperature 4400 to 4500 K) at 96 to 99 K/ps, with its pressure corrected to DFT's, to 45% of their starting temperature, and then to 300 K in a few ps. VASP, in r²SCAN+rVV10 without spin, then relaxed each glass's atoms and volume at 0 K. Springs kept the hot anions from pairing. So fast a quench leaves more disorder than a real glass has, and the composition may really crystallise or unmix.", "cell": "Number 5 of 6. One cell's values scatter about the glass's.", "atoms_in_the_cell": {"Ga": 13, "Hf": 10, "O": 67, "Ta": 11}, "structure": {"method": "A learned potential's quench, last relaxed in r²SCAN+rVV10 by our DFT code.", "cubic_cell_side_angstrom": 10.924, "positions_angstrom": {"Ga": [[6.37, 9.14, 9.92], [3.7, 9.3, 8.62], [2.06, 8.87, 5.96], [10.77, 0.18, 6.51], [3.1, 2.33, 2.5], [7.29, 1.24, 9.17], [2.5, 1.04, 7.23], [2.27, 1.04, 10.26], [5.69, 10.72, 7.01], [4.78, 2.74, 0.23], [2.17, 6.43, 8.23], [9.89, 5.76, 8.14], [6.04, 4.89, 9.37]], "Hf": [[6.86, 1.04, 1.42], [0.18, 7.16, 0.3], [1.02, 3.65, 7.42], [9.2, 3.44, 10.25], [7.12, 9.0, 2.34], [4.31, 3.86, 6.6], [6.54, 3.85, 3.52], [3.06, 5.45, 0.56], [7.58, 3.01, 6.64], [4.61, 6.95, 4.31]], "O": [[1.27, 8.66, 0.92], [5.48, 8.49, 3.37], [5.65, 5.59, 3.41], [8.47, 10.79, 2.25], [5.96, 1.57, 10.45], [9.77, 9.72, 10.81], [5.83, 6.97, 5.95], [3.67, 5.08, 5.17], [10.61, 4.13, 9.06], [7.65, 7.89, 9.44], [9.43, 7.41, 1.39], [3.6, 1.08, 3.7], [3.5, 8.92, 4.86], [2.74, 8.08, 7.57], [3.33, 1.73, 0.73], [6.79, 7.29, 1.25], [8.51, 8.4, 6.96], [0.56, 0.86, 10.78], [8.32, 2.69, 8.62], [6.47, 1.34, 7.5], [9.51, 6.43, 5.16], [3.96, 10.86, 7.69], [1.71, 3.82, 0.29], [0.43, 8.28, 5.52], [8.38, 1.51, 5.61], [5.99, 10.81, 2.76], [2.9, 4.76, 7.86], [9.96, 5.15, 0.41], [7.73, 10.38, 9.05], [10.06, 2.76, 4.05], [7.56, 4.77, 10.48], [1.44, 3.03, 2.91], [0.62, 5.89, 7.43], [10.74, 0.62, 2.63], [8.01, 4.2, 4.96], [3.57, 9.93, 2.01], [8.37, 8.53, 3.84], [9.83, 10.44, 5.06], [5.6, 2.72, 1.92], [3.41, 4.33, 2.46], [6.71, 10.0, 0.56], [9.81, 4.01, 6.7], [8.09, 5.83, 7.74], [0.12, 5.12, 3.33], [7.76, 2.1, 2.99], [5.63, 10.63, 5.26], [3.76, 7.16, 1.27], [2.54, 6.73, 3.77], [5.81, 9.06, 7.89], [5.53, 6.48, 8.69], [1.28, 5.92, 1.47], [10.11, 2.7, 1.04], [8.06, 4.88, 2.44], [8.47, 1.4, 10.91], [2.98, 2.52, 6.29], [1.06, 4.33, 5.43], [1.64, 10.61, 6.33], [2.09, 6.63, 10.06], [5.81, 3.19, 5.33], [2.32, 2.07, 8.78], [0.4, 1.82, 6.99], [10.33, 10.13, 8.0], [2.66, 10.15, 10.02], [10.19, 7.35, 9.34], [4.64, 4.44, 10.55], [4.59, 8.67, 10.14], [5.94, 3.89, 7.87]], "Ta": [[9.24, 9.13, 9.09], [3.12, 8.84, 0.66], [10.05, 0.5, 0.9], [2.14, 4.97, 3.92], [8.15, 6.05, 1.06], [4.47, 10.33, 3.85], [6.78, 7.26, 7.54], [9.18, 1.12, 3.9], [9.92, 4.55, 4.88], [0.43, 4.04, 1.6], [9.49, 8.32, 5.3]]}}, "density": {"method": "The volume that VASP's r²SCAN+rVV10 gave after the learned potential's quench.", "known_error": "It was 4% from the measured density (root mean square) in 45 oxide glasses and dense films.", "g_per_cm3": 7.33}, "thermal_conductivity": {"method": "Calculated by the harmonic theory of Allen and Feldman, in r²SCAN+rVV10 without spin, by our plane-wave PAW DFT code. That relaxed the cell's atoms again at its volume, to 0.003 eV/Å, and found its force constants by perturbation theory, at 500 eV and Γ. They were interpolated to 4×4×4 wavevectors, with the long-ranged forces of the Born charges. A mode's diffusivity sums its couplings to the others by the heat flux, and we gave that sum's delta function a Gaussian's standard deviation of 1.1 meV, which is four spacings of the lower half of the modes. The modes have Bose–Einstein statistics, and the structure is frozen at every temperature. Anharmonicity, the long free paths of sound waves, any electrons' heat and a film's interfaces are left out.", "known_error": "It usually reads low, and it failed its check on films. For about 55 bulk oxide glasses at room temperature, it gave a median 0.8 of the measured value, and 0.65 to 1.1 for eight in ten. About a quarter of those were measured as diffusivities, which we multiplied by our own heat capacities. For 19 oxide and nitride films the median was 0.8 too, but that range was 0.5 to 1.6, and it predicted the changes between one laboratory's films no better than assuming none. In–Zn and In–Ga–Zn oxides read 0.45 to 0.75, and no oxide of Hf or Zr could be checked. Other temperatures are nearly unchecked, and the cold values can be much lower still, as Si₃N₄'s was at 100 K.", "at_300_k_w_per_m_k": 0.744, "along_x_y_and_z_at_300_k_w_per_m_k": [0.729, 0.752, 0.75], "by_temperature_w_per_m_k": {"100 K": 0.403, "150 K": 0.535, "200 K": 0.628, "250 K": 0.695, "300 K": 0.744, "400 K": 0.807, "500 K": 0.843, "600 K": 0.866}}, "dielectric_response": {"method": "Perturbation theory in r²SCAN+rVV10 by our DFT code, on a shifted 2×2×2 mesh, with the ions' part from the harmonic modes at Γ. One soft mode can dominate that part in a cell.", "known_error": "These weren't themselves checked against measurements. In 356 oxide cells both constants were a median 2% above those of a method in VASP, whose static constant erred by about 25% against measured oxides. That one was 1.6 to 1.8 times too high for five of nine films with much La or Zr, and only 0.4 to 0.6 of the four highest measured constants, those of Nb₂O₅, SrTa₂O₆, LaLuO₃ and a bismuth borate.", "electronic_dielectric_constant": 3.99, "static_dielectric_constant": 16.0, "mean_born_charges_e": {"Ga": 3.15, "Hf": 4.99, "O": -2.28, "Ta": 5.66}}, "run_times": ["r²SCAN+rVV10 relaxation, perturbation theory with a field and Allen–Feldman sums in our DFT code (101 atoms): 698 s on 16 vCPUs (AMD EPYC)."]}